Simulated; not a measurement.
{"series": "recombinative desorption, as the cover of the other sites changes (reaction: H* + H* → H₂(g); crystal: Ge; face: (001)-2×1; a guest atom: with one B atom as the first atom's partner in its dimer; at neighbouring atoms of two dimers in one row (Ge–H and Ge–H))", "what_changes": "the cover of the other sites", "about": "These values are gathered from the members' own records, and the series may have further members that aren't given here. A pair of members is compared in the methods that have both. The methods disagree on it if two put it in opposite orders, each by more than any stated margin, and it's otherwise too close to tell if one is within that margin. Signs are counted likewise. A percentage is null where the mean size is within the margin. Agreement between methods doesn't show that they're right.", "quantities": [{"quantity": "the barrier from the lowest earlier minimum on the surface to the saddle, in eV", "methods_and_checks": [{"for": ["H"], "about": "Plane-wave PAW DFT on slabs in the DFT code, with no zero-point terms. A learned potential proposed the structures, r²SCAN+rVV10 converged them, and any other method is a single point on those. This sort of step missed our check against measurements. Against 6 measured barriers to the desorption of H₂ from Si, Ge and diamond, and of HCl and HBr from Ge, with zero-point terms added and the lowest of our mechanisms for each, r²SCAN+rVV10 was off by 0.33 eV on average (15% of their mean size), and too high in 4. On the same structures the error was 0.34 eV (15%) in HSE06-D3(BJ), 0.43 eV (19%) in rev-vdW-DF2, 0.49 eV (21%) in RPBE. Of 8 differences over 0.3 eV between those cases, r²SCAN+rVV10 had the right sign in 8, and was off by 0.63 eV (39%) on average. Most of the references rest on desorption peaks with an assumed prefactor, and are uncertain by about 15%. The largest misses, on diamond, are each for one mechanism. RPBE has no dispersion term, so can put a state that dispersion binds, as it does a large adsorbed molecule, far too high. The methods' agreement is therefore also counted without it. A value “on a cluster” is a hybrid's on the slab, corrected to the named method on a cluster that is cut from it, and so isn't independent of that hybrid's."}, {"for": ["none"], "about": "Plane-wave PAW DFT on slabs in the DFT code, with no zero-point terms. A learned potential proposed the structures, r²SCAN+rVV10 converged them, and any other method is a single point on those. This sort of step missed our check against measurements. Against 6 measured barriers to the desorption of H₂ from Si, Ge and diamond, and of HCl and HBr from Ge, with zero-point terms added and the lowest of our mechanisms for each, r²SCAN+rVV10 was off by 0.33 eV on average (15% of their mean size), and too high in 4. On the same structures the error was 0.34 eV (15%) in HSE06-D3(BJ), 0.43 eV (19%) in rev-vdW-DF2, 0.49 eV (21%) in RPBE. Of 8 differences over 0.3 eV between those cases, r²SCAN+rVV10 had the right sign in 8, and was off by 0.63 eV (39%) on average. Most of the references rest on desorption peaks with an assumed prefactor, and are uncertain by about 15%. The largest misses, on diamond, are each for one mechanism. RPBE has no dispersion term, so can put a state that dispersion binds, as it does a large adsorbed molecule, far too high. The methods' agreement is therefore also counted without it."}], "members": [{"member": "H", "r²SCAN+rVV10": 1.6, "HSE06-D3(BJ)": 1.71, "rev-vdW-DF2": 1.3, "RPBE": 1.36, "ωB97M-V on a cluster": 2.2}, {"member": "none", "r²SCAN+rVV10": 1.59, "HSE06-D3(BJ)": 1.69, "rev-vdW-DF2": 1.3, "RPBE": 1.36}], "agreement": {"margin": 0.03, "all methods but RPBE and ωB97M-V on a cluster": {"on_each_member's_sign": {"agree": 2, "disagree": 0}, "on_each_pair's_order": {"agree": 0, "disagree": 0, "too_close_to_tell": 1}}, "all methods": {"on_each_member's_sign": {"agree": 2, "disagree": 0}, "on_each_pair's_order": {"agree": 0, "disagree": 0, "too_close_to_tell": 1}}, "HSE06-D3(BJ) against r²SCAN+rVV10": {"on_each_member's_sign": {"agree": 2, "disagree": 0}, "on_each_pair's_order": {"agree": 0, "disagree": 0, "too_close_to_tell": 1}, "mean_difference": 0.105, "mean_absolute_difference_as_percent_of_the_mean_size": 6.6, "mean_absolute_difference_in_changes_between_members_as_percent_of_their_mean_size": null}, "rev-vdW-DF2 against r²SCAN+rVV10": {"on_each_member's_sign": {"agree": 2, "disagree": 0}, "on_each_pair's_order": {"agree": 0, "disagree": 0, "too_close_to_tell": 1}, "mean_difference": -0.295, "mean_absolute_difference_as_percent_of_the_mean_size": 18.5, "mean_absolute_difference_in_changes_between_members_as_percent_of_their_mean_size": null}, "RPBE against r²SCAN+rVV10": {"on_each_member's_sign": {"agree": 2, "disagree": 0}, "on_each_pair's_order": {"agree": 0, "disagree": 0, "too_close_to_tell": 1}, "mean_difference": -0.235, "mean_absolute_difference_as_percent_of_the_mean_size": 14.7, "mean_absolute_difference_in_changes_between_members_as_percent_of_their_mean_size": null}}}, {"quantity": "the largest rise on the whole way from the reactants to the products, any desorption included, in eV", "methods_and_checks": [{"for": ["H"], "about": "Plane-wave PAW DFT on slabs in the DFT code, with no zero-point terms. A learned potential proposed the structures, r²SCAN+rVV10 converged them, and any other method is a single point on those. This sort of step missed our check against measurements. Against 6 measured barriers to the desorption of H₂ from Si, Ge and diamond, and of HCl and HBr from Ge, with zero-point terms added and the lowest of our mechanisms for each, r²SCAN+rVV10 was off by 0.33 eV on average (15% of their mean size), and too high in 4. On the same structures the error was 0.34 eV (15%) in HSE06-D3(BJ), 0.43 eV (19%) in rev-vdW-DF2, 0.49 eV (21%) in RPBE. Of 8 differences over 0.3 eV between those cases, r²SCAN+rVV10 had the right sign in 8, and was off by 0.63 eV (39%) on average. Most of the references rest on desorption peaks with an assumed prefactor, and are uncertain by about 15%. The largest misses, on diamond, are each for one mechanism. RPBE has no dispersion term, so can put a state that dispersion binds, as it does a large adsorbed molecule, far too high. The methods' agreement is therefore also counted without it. A value “on a cluster” is a hybrid's on the slab, corrected to the named method on a cluster that is cut from it, and so isn't independent of that hybrid's."}, {"for": ["none"], "about": "Plane-wave PAW DFT on slabs in the DFT code, with no zero-point terms. A learned potential proposed the structures, r²SCAN+rVV10 converged them, and any other method is a single point on those. This sort of step missed our check against measurements. Against 6 measured barriers to the desorption of H₂ from Si, Ge and diamond, and of HCl and HBr from Ge, with zero-point terms added and the lowest of our mechanisms for each, r²SCAN+rVV10 was off by 0.33 eV on average (15% of their mean size), and too high in 4. On the same structures the error was 0.34 eV (15%) in HSE06-D3(BJ), 0.43 eV (19%) in rev-vdW-DF2, 0.49 eV (21%) in RPBE. Of 8 differences over 0.3 eV between those cases, r²SCAN+rVV10 had the right sign in 8, and was off by 0.63 eV (39%) on average. Most of the references rest on desorption peaks with an assumed prefactor, and are uncertain by about 15%. The largest misses, on diamond, are each for one mechanism. RPBE has no dispersion term, so can put a state that dispersion binds, as it does a large adsorbed molecule, far too high. The methods' agreement is therefore also counted without it."}], "members": [{"member": "H", "r²SCAN+rVV10": 1.6, "HSE06-D3(BJ)": 1.71, "rev-vdW-DF2": 1.3, "RPBE": 1.36, "ωB97M-V on a cluster": 2.2}, {"member": "none", "r²SCAN+rVV10": 1.59, "HSE06-D3(BJ)": 1.69, "rev-vdW-DF2": 1.3, "RPBE": 1.36}], "agreement": {"margin": 0.03, "all methods but RPBE and ωB97M-V on a cluster": {"on_each_member's_sign": {"agree": 2, "disagree": 0}, "on_each_pair's_order": {"agree": 0, "disagree": 0, "too_close_to_tell": 1}}, "all methods": {"on_each_member's_sign": {"agree": 2, "disagree": 0}, "on_each_pair's_order": {"agree": 0, "disagree": 0, "too_close_to_tell": 1}}, "HSE06-D3(BJ) against r²SCAN+rVV10": {"on_each_member's_sign": {"agree": 2, "disagree": 0}, "on_each_pair's_order": {"agree": 0, "disagree": 0, "too_close_to_tell": 1}, "mean_difference": 0.105, "mean_absolute_difference_as_percent_of_the_mean_size": 6.6, "mean_absolute_difference_in_changes_between_members_as_percent_of_their_mean_size": null}, "rev-vdW-DF2 against r²SCAN+rVV10": {"on_each_member's_sign": {"agree": 2, "disagree": 0}, "on_each_pair's_order": {"agree": 0, "disagree": 0, "too_close_to_tell": 1}, "mean_difference": -0.295, "mean_absolute_difference_as_percent_of_the_mean_size": 18.5, "mean_absolute_difference_in_changes_between_members_as_percent_of_their_mean_size": null}, "RPBE against r²SCAN+rVV10": {"on_each_member's_sign": {"agree": 2, "disagree": 0}, "on_each_pair's_order": {"agree": 0, "disagree": 0, "too_close_to_tell": 1}, "mean_difference": -0.235, "mean_absolute_difference_as_percent_of_the_mean_size": 14.7, "mean_absolute_difference_in_changes_between_members_as_percent_of_their_mean_size": null}}}, {"quantity": "the reaction energy, in eV", "methods_and_checks": [{"for": ["H"], "about": "Plane-wave PAW DFT on slabs in the DFT code, with no zero-point terms. A learned potential proposed the structures, r²SCAN+rVV10 converged them, and any other method is a single point on those. This sort of step missed our check against measurements. Against 6 measured barriers to the desorption of H₂ from Si, Ge and diamond, and of HCl and HBr from Ge, with zero-point terms added and the lowest of our mechanisms for each, r²SCAN+rVV10 was off by 0.33 eV on average (15% of their mean size), and too high in 4. On the same structures the error was 0.34 eV (15%) in HSE06-D3(BJ), 0.43 eV (19%) in rev-vdW-DF2, 0.49 eV (21%) in RPBE. Of 8 differences over 0.3 eV between those cases, r²SCAN+rVV10 had the right sign in 8, and was off by 0.63 eV (39%) on average. Most of the references rest on desorption peaks with an assumed prefactor, and are uncertain by about 15%. The largest misses, on diamond, are each for one mechanism. RPBE has no dispersion term, so can put a state that dispersion binds, as it does a large adsorbed molecule, far too high. The methods' agreement is therefore also counted without it. A value “on a cluster” is a hybrid's on the slab, corrected to the named method on a cluster that is cut from it, and so isn't independent of that hybrid's."}, {"for": ["none"], "about": "Plane-wave PAW DFT on slabs in the DFT code, with no zero-point terms. A learned potential proposed the structures, r²SCAN+rVV10 converged them, and any other method is a single point on those. This sort of step missed our check against measurements. Against 6 measured barriers to the desorption of H₂ from Si, Ge and diamond, and of HCl and HBr from Ge, with zero-point terms added and the lowest of our mechanisms for each, r²SCAN+rVV10 was off by 0.33 eV on average (15% of their mean size), and too high in 4. On the same structures the error was 0.34 eV (15%) in HSE06-D3(BJ), 0.43 eV (19%) in rev-vdW-DF2, 0.49 eV (21%) in RPBE. Of 8 differences over 0.3 eV between those cases, r²SCAN+rVV10 had the right sign in 8, and was off by 0.63 eV (39%) on average. Most of the references rest on desorption peaks with an assumed prefactor, and are uncertain by about 15%. The largest misses, on diamond, are each for one mechanism. RPBE has no dispersion term, so can put a state that dispersion binds, as it does a large adsorbed molecule, far too high. The methods' agreement is therefore also counted without it."}], "members": [{"member": "H", "r²SCAN+rVV10": 1.51, "HSE06-D3(BJ)": 1.59, "rev-vdW-DF2": 1.04, "RPBE": 0.93, "ωB97M-V on a cluster": 1.79}, {"member": "none", "r²SCAN+rVV10": 1.09, "HSE06-D3(BJ)": 1.08, "rev-vdW-DF2": 0.66, "RPBE": 0.56}], "agreement": {"margin": 0.03, "all methods but RPBE and ωB97M-V on a cluster": {"on_each_member's_sign": {"agree": 2, "disagree": 0}, "on_each_pair's_order": {"agree": 1, "disagree": 0}}, "all methods": {"on_each_member's_sign": {"agree": 2, "disagree": 0}, "on_each_pair's_order": {"agree": 1, "disagree": 0}}, "HSE06-D3(BJ) against r²SCAN+rVV10": {"on_each_member's_sign": {"agree": 2, "disagree": 0}, "on_each_pair's_order": {"agree": 1, "disagree": 0}, "mean_difference": 0.035, "mean_absolute_difference_as_percent_of_the_mean_size": 3.5, "mean_absolute_difference_in_changes_between_members_as_percent_of_their_mean_size": 21.4}, "rev-vdW-DF2 against r²SCAN+rVV10": {"on_each_member's_sign": {"agree": 2, "disagree": 0}, "on_each_pair's_order": {"agree": 1, "disagree": 0}, "mean_difference": -0.45, "mean_absolute_difference_as_percent_of_the_mean_size": 34.6, "mean_absolute_difference_in_changes_between_members_as_percent_of_their_mean_size": 9.5}, "RPBE against r²SCAN+rVV10": {"on_each_member's_sign": {"agree": 2, "disagree": 0}, "on_each_pair's_order": {"agree": 1, "disagree": 0}, "mean_difference": -0.555, "mean_absolute_difference_as_percent_of_the_mean_size": 42.7, "mean_absolute_difference_in_changes_between_members_as_percent_of_their_mean_size": 11.9}}}]}